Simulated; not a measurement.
{"formula": "GeSeS", "space_group": "Pmm2", "property": "band gap under pressure", "method": {"name": "r²SCAN+rVV10, from cells of slightly less and more volume with the shape and atoms relaxed, at 0 K", "program": "dft", "known_error": "In our tests of r²SCAN on nine mostly stiff crystals without moments, the gap's dE/d ln V was on average 1.0 eV from the measured one and its dE/dP 7 meV per GPa, though a soft crystal's error per GPa can be many times that."}, "notes": ["Its molecules, chains or layers are only weakly bound to one another, so the modulus, and any slope per GPa, is rough."], "caution": "The crystal's structure or ground state is in some doubt; see the notes after the results.", "structure": {"cell": {"a": 3.516, "b": 3.622, "c": 5.722}, "sites": [["Ge", "1a", 0, 0, 0], ["Se", "1b", 0, 0.5, 0.265], ["S", "1c", 0.5, 0, 0.7538]], "relaxed_in": "r²SCAN+rVV10", "starting_structure": "a calculated one from the Alexandria database"}, "values": {"gap_slope_with_pressure_meV_per_GPa": -63.5, "gap_slope_with_log_volume_eV": 1.43, "least_direct_gap_slope_with_log_volume_eV": 1.43, "hydrostatic_bulk_modulus_GPa": 22.5}, "ground_state": {"method": "r²SCAN+rVV10", "program": "dft", "energy_above_hull_meV_per_atom": 50, "band_gap_eV": 0.27, "magnetic_order": "none"}, "notes_on_the_results": {"notes": ["With 1% less and more volume (steps of 0.01 in ln V), and the shape and atoms relaxed, the pressure changes by +0.24 and −0.21 GPa, which is a bulk modulus of 22.5 GPa. Each 1% of volume changes a by 0.10%, b by 0.11% and c by 0.78%.", "The r²SCAN+rVV10 gap changes by −14 meV when squeezed and by +15 meV when stretched, so dE/d ln V is 1.43 eV and dE/dP is −63.5 meV per GPa.", "The gap stays direct, so the least direct gap has nearly the same slope.", "The remaining notes are on the crystal's structure and ground state.", "The crystal's relaxation began in space group P1 with 3 atoms in the primitive cell, and ended within 0.03 Å of the higher symmetry of space group Pmm2.", "In r²SCAN+rVV10, a gap as narrow as this crystal's is often half the real one, or less."]}, "run_times": {"this_property": ["r²SCAN+rVV10 relaxation in a fixed cell, 7 runs (3 atoms, 480 k-points): from 6 s (1 step) to 22 s (5 steps) on 16 vCPUs (AMD EPYC), summing to 82 s.", "r²SCAN+rVV10 single point with band energies, 2 runs (3 atoms, bands at 463 k-points): 11 s (294 k-points) and 12 s (288 k-points) on 4 vCPUs (AMD EPYC).", "Together these used 23 vCPU-minutes."]}}